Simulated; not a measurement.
{"formula": "Ag2ZnGa", "space_group": "P4/mmm", "property": "Bader charges", "method": {"name": "r²SCAN, with Bader's analysis of the density", "program": "our DFT code", "known_error": "In our tests on over 100 crystals, our DFT code's and VASP's mean charges of an element differed by 0.01 e in the median, and by about 0.3 e at most, in perchlorates, where our DFT code's match a calculation with all the electrons."}, "notes": ["A Bader charge is not an oxidation state: in a salt it's usually smaller, and in an alloy it also counts how the atoms share the space.", "Our own script averages the atoms' charges, and gives any maximum of the density on a bond between two like atoms of a non-metal or metalloid to those atoms.", "Electrons between the atoms, as in an electride, count as an atom's unless the density has a maximum there."], "caution": "The crystal's structure or ground state is in some doubt; see the notes after the results.", "values": {"mean_charges_e": {"Ag": -0.26, "Zn": 0.34, "Ga": 0.19}, "mean_basin_volumes_Å3": {"Ag": 18.0, "Zn": 13.2, "Ga": 15.7}}, "structure": {"cell": {"a": 3.232, "c": 6.205}, "sites": [["Ag", "2g", 0, 0, 0.2402], ["Zn", "1c", 0.5, 0.5, 0], ["Ga", "1d", 0.5, 0.5, 0.5]], "relaxed_in": "r²SCAN", "starting_structure": "a calculated one from the Alexandria database"}, "ground_state": {"method": "r²SCAN", "program": "our DFT code", "energy_above_hull_meV_per_atom": 74, "magnetic_order": "none"}, "notes_on_the_results": {"notes": ["The remaining notes are on the crystal's structure and ground state.", "Another structure of this formula, one from Alexandria in space group Imm2, lies 43 meV per atom below the crystal."]}, "run_times": {"this_property": ["Our DFT code, r²SCAN single point with Bader charges (4 atoms, 3,136 k-points): 31 s on 4 vCPUs (Intel Xeon)."]}}